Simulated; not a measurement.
{"formula": "C13H17NOS", "space_group": "P-1", "property": "effective masses", "method": {"name": "r²SCAN+rVV10 without spin–orbit coupling or phonons, as the bare bands' conductivity masses, averaged over each edge's carriers at 300 K", "program": "The DFT code and BoltzTraP2 26.3.1"}, "notes": ["A carrier's mass is the harmonic mean over directions.", "The distance to the next band is the least at one k-point, among the states within 0.1 eV of the edge.", "A density-of-states mass gives the effective density of states at 300 K, and can lie under the conductivity mass where a band isn't parabolic.", "Values are capped at 50 mₑ. A heavier mass is only rough, and the interpolation's noise can make it far too light.", "Coordinates of k are in the reciprocal axes of the conventional cell.", "The remaining notes are on the crystal's structure and ground state.", "In a crystal of molecules, the gap in r²SCAN+rVV10 was typically 35 to 45% narrower than by G₀W₀ in our tests."], "values": {"electron_mass_mₑ": 3.3, "electron_masses_by_direction_mₑ": {"at 9° from a": 1.6, "at 13° from the normal to the ac plane": 3.8, "normal to the ab plane": "over 50"}, "electron_density_of_states_mass_mₑ": 5.4, "effective_density_of_conduction_states_at_300_K_per_cm3": 3.1e+20, "conduction_bottom_at": "near k = (0.54, −0.39, 0.37)", "distance_to_the_next_conduction_band_eV": 0.0, "hole_mass_mₑ": 8.3, "hole_masses_by_direction_mₑ": {"at 5° from the normal to the bc plane": 3.4, "at 19° from [01−1]": 24, "at 14° from [011]": 38}, "hole_density_of_states_mass_mₑ": 6.2, "effective_density_of_valence_states_at_300_K_per_cm3": 3.8e+20, "valence_top_at": "zone-boundary point k = (0, 0.5, −0.5)", "distance_to_the_next_valence_band_eV": 0.06}, "structure": {"cell": {"a": 6.035, "b": 7.478, "c": 13.488, "alpha": 98.7, "beta": 91.42, "gamma": 102.16}, "sites": [["C", "2i", 0.0278, 0.3437, 0.1221], ["C", "2i", 0.0326, 0.7663, 0.9714], ["C", "2i", 0.0606, 0.429, 0.7315], ["C", "2i", 0.0994, 0.5124, 0.3384], ["C", "2i", 0.1215, 0.5567, 0.8309], ["C", "2i", 0.1547, 0.2875, 0.4473], ["C", "2i", 0.1638, 0.0942, 0.3961], ["C", "2i", 0.1974, 0.9441, 0.6831], ["C", "2i", 0.2137, 0.7488, 0.6362], ["C", "2i", 0.2436, 0.7815, 0.0202], ["C", "2i", 0.31, 0.8997, 0.121], ["C", "2i", 0.3326, 0.5708, 0.8796], ["C", "2i", 0.3925, 0.6815, 0.9725], ["H", "2i", 0.0197, 0.7096, 0.2558], ["H", "2i", 0.0733, 0.2769, 0.5183], ["H", "2i", 0.0862, 0.1574, 0.9929], ["H", "2i", 0.1294, 0.9405, 0.7579], ["H", "2i", 0.1776, 0.9729, 0.1458], ["H", "2i", 0.1931, 0.3519, 0.1583], ["H", "2i", 0.2167, 0.4154, 0.6942], ["H", "2i", 0.2466, 0.1014, 0.3245], ["H", "2i", 0.2582, 0.028, 0.4442], ["H", "2i", 0.2912, 0.7517, 0.5636], ["H", "2i", 0.3166, 0.6918, 0.6851], ["H", "2i", 0.3232, 0.3771, 0.4612], ["H", "2i", 0.3394, 0.8157, 0.1779], ["H", "2i", 0.3651, 0.0365, 0.6906], ["H", "2i", 0.4428, 0.3107, 0.9911], ["H", "2i", 0.45, 0.4929, 0.8438], ["H", "2i", 0.4667, 0.0034, 0.1186], ["O", "2i", 0.0584, 0.0195, 0.6217], ["N", "2i", 0.0161, 0.3671, 0.383], ["S", "2i", 0.3708, 0.6314, 0.3565]], "relaxed_in": "r²SCAN+rVV10", "starting_structure": "a measured one from the Crystallography Open Database"}, "ground_state": {"method": "r²SCAN+rVV10", "program": "dft", "energy_above_hull_meV_per_atom": 155, "magnetic_order": "none"}, "notes_on_the_results": {"notes": ["Electrons, whose edge lies at a point near k = (0.54, −0.39, 0.37): 1.55 mₑ at 9° from a, 3.81 at 13° from the normal to the ac plane and 260 normal to the ab plane, with a harmonic mean of 3.29. Their density-of-states mass, with all bands and valleys, is 5.40 mₑ. At the edge's own wavevector, the next band lies 0.07 eV higher. Among the states within 0.1 eV of the edge, that vertical distance falls to zero.", "The remaining notes are on the crystal's structure and ground state.", "Its volume ends 8% smaller than in the measured structure from which it began. The calculation leaves out thermal and zero-point expansion.", "The crystal's relaxation began in space group P1 with 66 atoms in the primitive cell, and ended within 0.03 Å of the higher symmetry of space group P-1."], "on_the_method": {"known_error": "We have no test on crystals of molecules or on bands as narrow as its electrons' and holes', whose masses depend strongly on the functional, and whose real carriers often hop as small polarons."}}, "run_times": {"this_property": ["r²SCAN+rVV10 single point with band energies, 6 runs (66 atoms, 18 k-points): from 13 s (bands at 1 k-point) to 3.5 min (bands at 294 k-points) on 16 vCPUs, summing to 7.6 min.", "BoltzTraP2, band interpolation and Boltzmann transport (66 atoms, 6 bands, 412 irreducible k-points): 5 s on 4 vCPUs (AMD EPYC).", "Together these used 2.0 vCPU-hours."]}}